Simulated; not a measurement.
{"formula": "MgH2P2O6·4H2O", "space_group": "P-1", "property": "electronic permittivity and Born charges", "method": {"name": "HSE06 perturbation theory, with the ions held, on the structure from r²SCAN+rVV10", "program": "dft", "known_error": "In our tests of HSE06 on 19 crystals without moments, the electronic permittivity was typically 2% from the measured one, and at worst 35% too low, but no tested crystal was molecular or hydrogen-bonded."}, "notes": ["The indices and the reflectance, at normal incidence, hold well below the gap and above the vibrations, and the polarisability is by Clausius and Mossotti's relation. A single permittivity is a mean over directions, and the single index and the reflectance follow from the mean electronic permittivity. The principal indices are listed lowest first, and the birefringence is their spread.", "Tensors have x along a and y in the plane of a and b, and a Born tensor is that of the atom at its site's listed position, with a row for each direction of the field. An element's sites are numbered in the structure's order.", "The structure's stability wasn't tested in HSE06.", "The remaining notes are on the crystal's structure and ground state.", "The gap in r²SCAN+rVV10 is typically 20 to 30% too narrow, by our tests."], "values": {"electronic_permittivity": 2.33, "refractive_index": 1.52, "principal_refractive_indices": [1.504, 1.521, 1.55], "birefringence": 0.046, "reflectance_below_the_gap": 0.043, "electronic_polarisability_Å3_per_formula_unit": 15.2, "electronic_permittivity_tensor": [[2.34, 0.06, -0.03], [0.06, 2.32, -0.01], [-0.03, -0.01, 2.32]], "born_charges_e": [{"site": "Mg", "mean": 2.16, "tensor": [[1.95, -0.09, -0.05], [-0.12, 2.0, 0.15], [-0.19, 0.01, 2.53]]}, {"site": "H1", "mean": 0.56, "tensor": [[0.39, 0.02, 0], [0.04, 0.38, -0.25], [-0.05, -0.17, 0.9]]}, {"site": "H2", "mean": 0.6, "tensor": [[0.41, -0.07, -0.2], [-0.05, 0.38, 0.23], [-0.14, 0.33, 1.0]]}, {"site": "H3", "mean": 0.61, "tensor": [[0.34, 0.19, -0.12], [0.1, 0.99, -0.3], [-0.07, -0.29, 0.49]]}, {"site": "H4", "mean": 0.77, "tensor": [[1.59, 0.08, -0.04], [0.01, 0.37, 0.09], [0.03, 0.06, 0.33]]}, {"site": "H5", "mean": 0.63, "tensor": [[0.96, 0.29, 0.1], [0.39, 0.48, 0.12], [0.25, 0.15, 0.45]]}, {"site": "P", "mean": 2.67, "tensor": [[2.82, -0.01, 0.01], [-0.02, 2.47, 0.05], [-0.12, -0.05, 2.72]]}, {"site": "O1", "mean": -1.57, "tensor": [[-1.27, -0.15, -0.01], [-0.15, -1.34, -0.61], [0.06, -0.48, -2.09]]}, {"site": "O2", "mean": -1.46, "tensor": [[-2.08, 0.38, -0.34], [0.4, -1.16, 0.32], [-0.33, 0.26, -1.15]]}, {"site": "O3", "mean": -1.06, "tensor": [[-0.85, -0.03, 0.09], [-0.07, -0.91, -0.04], [0.1, -0.11, -1.41]]}, {"site": "O4", "mean": -1.69, "tensor": [[-2.11, -0.47, 0.54], [-0.4, -1.49, 0.22], [0.51, 0.2, -1.48]]}, {"site": "O5", "mean": -1.12, "tensor": [[-1.18, -0.19, -0.02], [-0.19, -1.17, 0.09], [-0.13, 0.09, -1.01]]}]}, "structure": {"cell": {"a": 5.077, "b": 6.478, "c": 7.066, "alpha": 112.04, "beta": 98.59, "gamma": 98.15}, "sites": [["Mg", "1a", 0, 0, 0], ["H", "2i", 0.2303, 0.3314, 0.8964], ["H", "2i", 0.2431, 0.4455, 0.1408], ["H", "2i", 0.3136, 0.8692, 0.261], ["H", "2i", 0.372, 0.2892, 0.5696], ["H", "2i", 0.5178, 0.0316, 0.2027], ["P", "2i", 0.0612, 0.6728, 0.5095], ["O", "2i", 0.1381, 0.8358, 0.7358], ["O", "2i", 0.1983, 0.2881, 0.6182], ["O", "2i", 0.2272, 0.3018, 0.021], ["O", "2i", 0.2799, 0.6751, 0.3857], ["O", "2i", 0.3249, 0.9709, 0.1886]], "relaxed_in": "r²SCAN+rVV10", "starting_structure": "a measured one from the Crystallography Open Database"}, "ground_state": {"method": "r²SCAN+rVV10", "program": "dft", "energy_above_hull_meV_per_atom": 37, "magnetic_order": "none"}, "run_times": {"this_property": ["HSE06 single point (23 atoms, 12 k-points): 11 s on 16 vCPUs (Intel Xeon).", "HSE06 DFPT permittivity and Born charges with their ground state (23 atoms, 12 k-points, further k-points of its own for the field's response): 89 s on 16 vCPUs (AMD EPYC).", "Together these used 27 vCPU-minutes."]}}